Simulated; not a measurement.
{"formula": "Ni5Cu", "space_group": "P4/mmm", "property": "plasma frequency and Fermi velocity", "method": {"name": "r²SCAN", "program": "The DFT code and BoltzTraP2 26.3.1", "known_error": "In our tests on 28 metals, its plasma frequencies missed the measured ones by 13% in the median and were mostly too high, most of all in the magnets Fe and FeSn, at 1.7 and 2.6 times the measured."}, "notes": ["BoltzTraP2 interpolated the bands from 1890 irreducible k-points. The sums over the Fermi surface are at 300 K, without spin–orbit coupling. The plasma frequency is Drude's, unscreened. All electrons are taken to have one mean free path λ, which isn't calculated. Correlations that make electrons heavier are left out.", "These are the figures of the magnetic order that is given, and can change much with that order.", "The remaining notes are on the crystal's structure and ground state.", "r²SCAN can give a metal moments that are too large, or that the real one lacks, and can choose the wrong order."], "caution": "The crystal's structure or ground state is in some doubt; see the notes after the results.", "values": {"plasma_frequency_eV": 6.64, "rms_fermi_velocity_1e5_m_per_s": 4.07, "resistivity_times_mean_free_path_1e-16_ohm_m2": 6.11, "lowest_plasma_frequency_eV": 6.45, "highest_plasma_frequency_eV": 6.74, "resistivity_times_mean_free_path_along_best_axis_1e-16_ohm_m2": 5.67, "resistivity_times_mean_free_path_along_worst_axis_1e-16_ohm_m2": 7.25, "spin_polarisation_of_current_percent": 44}, "structure": {"cell": {"a": 2.47, "c": 10.478}, "sites": [["Ni", "1a", 0, 0, 0], ["Ni", "2g", 0, 0, 0.3281], ["Ni", "2h", 0.5, 0.5, 0.1656], ["Cu", "1d", 0.5, 0.5, 0.5]], "relaxed_in": "r²SCAN", "starting_structure": "a calculated one from the Alexandria database"}, "ground_state": {"method": "r²SCAN", "program": "dft", "energy_above_hull_meV_per_atom": 24, "magnetic_order": "ferromagnetic", "kind_of_order_is_decided_in_this_method": false}, "notes_on_the_results": {"notes": ["The plasma frequency is 6.74 eV in the ab plane and 6.45 along c, with a root mean square of 6.64.", "The resistivity times λ is 5.67 × 10⁻¹⁶ Ω m² in the ab plane and 7.25 along c, with a harmonic mean of 6.11.", "The mean plasma frequency is 5.63 eV for the majority spin and 3.53 eV for the minority spin, which add in squares. In these sums the two spins have 0.15 and 0.93 states per eV and atom, with root-mean-square velocities of 9.23 and 2.33 × 10⁵ m/s. With one relaxation time, the current's spin polarisation is 44%, in favour of the majority spin.", "The remaining notes are on the crystal's structure and ground state.", "The magnetic order is undecided, since the lowest states are too close to rank with confidence."]}, "run_times": {"this_property": ["r²SCAN single point with band energies (6 atoms, 1,568 k-points, bands at 128 k-points, spin-polarised): 27 s on 4 vCPUs (AMD EPYC).", "r²SCAN single point with band energies, 10 runs (6 atoms, 1,568 k-points, spin-polarised): from 14 s (bands at 367 k-points) to 19 s (bands at 472 k-points) on 16 vCPUs (AMD EPYC), summing to 2.8 min.", "BoltzTraP2, band interpolation and Boltzmann transport, 4 runs (6 atoms, 20 bands): from 43 s (735 irreducible k-points) to 60 s (1,890 irreducible k-points) on 4 vCPUs (AMD EPYC), summing to 3.3 min.", "Together these used 60 vCPU-minutes."]}}